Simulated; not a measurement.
{"formula": "BaEuZnTe3", "space_group": "Cmcm", "property": "electric field gradients and quadrupole couplings", "method": {"name": "r²SCAN+rVV10", "program": "dft", "known_error": "In our tests on 74 crystals, none a known magnet or with a U, 83 quadrupole couplings lay typically 10% from the measured ones, but small ones can be far off, and in four salts with nearly degenerate d orbitals Fe's Mössbauer splittings were mostly 1.6 to 3 times too large."}, "notes": ["The gradients are for atoms at rest. Vzz is the tensor's principal value of largest size. A coupling is the size of eQVzz/h, for the isotope's tabulated quadrupole moment Q (Stone, IAEA, INDC(NDS)-0833, 2021). A site's number counts its element's sites in the structure's order.", "Spin–orbit coupling is left out, which can move the gradients at and beside Eu and Te. In our tests it moved some heavy elements' by next to nothing, and Bi's in Bi₂Se₃ by over half.", "We haven't compared a gradient at Eu with measurement, so the known error doesn't cover it.", "The gradients are those of the magnetic state, whose order, uneven filling of the orbitals or slight distortion can give a site a gradient or an asymmetry that the structure's symmetry forbids. Where it makes a site's atoms differ, the largest is given. An NQR line leaves out the hyperfine field of that order, which would split it.", "The remaining notes are on the crystal's structure and ground state.", "r²SCAN can make the volume of a compound of divalent Eu 5% too small."], "caution": "Some of these results are doubtful; see the notes after them.", "structure": {"cell": {"a": 4.537, "b": 14.949, "c": 12.031}, "sites": [["Ba", "4c", 0, 0.2516, 0.25], ["Eu", "4a", 0, 0, 0], ["Zn", "4c", 0, 0.5384, 0.25], ["Te", "4c", 0, 0.9303, 0.25], ["Te", "8f", 0, 0.3566, 0.5729]], "relaxed_in": "r²SCAN+rVV10", "starting_structure": "a calculated one from the Open Quantum Materials Database"}, "values": {"sites": {"Ba": {"Vzz_1e21_V_per_m2": -4.5, "asymmetry": 0.23, "isotope": "137Ba", "quadrupole_coupling_size_MHz": 25.7, "highest_NQR_line_MHz": 12.9}, "Eu": {"Vzz_1e21_V_per_m2": -0.94, "asymmetry": 0.89, "isotope": "151Eu", "quadrupole_coupling_size_MHz": 20.6, "highest_NQR_line_MHz": 5.55}, "Zn": {"Vzz_1e21_V_per_m2": -3.28, "asymmetry": 0.58, "Vzz_axis": "along c", "isotope": "67Zn", "quadrupole_coupling_size_MHz": 9.67, "highest_NQR_line_MHz": 2.74}, "Te1": {"Vzz_1e21_V_per_m2": -23.6, "asymmetry": 0.94}, "Te2": {"Vzz_1e21_V_per_m2": 25.9, "asymmetry": 0.12}}}, "ground_state": {"method": "r²SCAN+rVV10", "program": "dft", "energy_above_hull_meV_per_atom": 31, "magnetic_order": "ferromagnetic", "kind_of_order_is_decided_in_this_method": false}, "notes_on_the_results": {"notes": ["At Ba, Eu, Te1 and Te2, a coarser mesh of k-points may change the gradient by up to a quarter, or by 0.04 × 10²¹ V/m² where it is small.", "Where the asymmetry is near 1, Vzz's sign and axis say little.", "The remaining notes are on the crystal's structure and ground state.", "The magnetic order is undecided, since the lowest states are too close to rank with confidence.", "r²SCAN puts europium's filled 4f states too high, which often closes a gap, and then makes its magnetic order unreliable. In that functional the crystal's electrons nearly fill whole bands, so the real one may well be a semiconductor.", "r²SCAN+rVV10 can choose the wrong magnetic order in a metal."]}, "run_times": {"this_property": ["r²SCAN+rVV10 single point with electric field gradients, 2 runs (12 atoms, spin-polarised): 2.3 min (288 k-points) and 2.5 min (450 k-points) on 16 vCPUs (Intel Xeon)."]}}